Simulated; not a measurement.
{"formula": "C5H9EuN2O8", "space_group": "C222_1", "property": "Bader charges", "method": {"name": "r²SCAN+rVV10, with Bader's analysis of the density", "program": "our DFT code", "known_error": "In our tests on over 100 crystals, our DFT code's and VASP's mean charges of an element differed by 0.01 e in the median, and by about 0.3 e at most, in perchlorates, where our DFT code's match a calculation with all the electrons."}, "notes": ["Sites are numbered by element in the order of the structure's list, and are given only where an element's atoms differ by 0.05 e or more.", "A Bader charge is not an oxidation state: in a salt it's usually smaller, and in an alloy it also counts how the atoms share the space.", "Our own script averages the atoms' charges, and gives any maximum of the density on a bond between two like atoms of a non-metal or metalloid to those atoms.", "The remaining notes are on the crystal's structure and ground state.", "r²SCAN puts Eu's filled 4f levels too high, which narrows the gap of a compound of divalent Eu or closes it, and its volume can be 5% too small. It also binds trivalent Eu too weakly, by about 0.6 eV for each Eu atom beyond its usual error, in our test against measurement.", "Beside the open 4f shell of trivalent Ce, Eu or Yb, the gap in r²SCAN+rVV10 usually opens at the 4f levels, and was 4 to 8 times too narrow in our tests on five oxides.", "r²SCAN+rVV10 can choose the wrong magnetic order, or give one to a crystal that really has none."], "caution": "The crystal's structure or ground state is in some doubt; see the notes after the results.", "structure": {"cell": {"a": 6.692, "b": 18.586, "c": 8.54}, "sites": [["N", "8c", 0.1391, 0.0591, 0.3315], ["H", "4a", 0.2608, 0, 0], ["H", "4b", 0, 0.1502, 0.25], ["H", "4b", 0, 0.8111, 0.25], ["H", "8c", 0.1578, 0.0047, 0.3268], ["H", "8c", 0.2042, 0.214, 0.0471], ["H", "8c", 0.2345, 0.09, 0.3963], ["Eu", "4b", 0, 0.3564, 0.25], ["C", "4a", 0.426, 0, 0], ["C", "4b", 0, 0.0916, 0.25], ["C", "4b", 0, 0.8705, 0.25], ["C", "8c", 0.2348, 0.26, 0.9682], ["O", "8c", 0.0158, 0.4522, 0.0753], ["O", "8c", 0.1613, 0.0979, 0.7806], ["O", "8c", 0.1772, 0.321, 0.0116], ["O", "8c", 0.1749, 0.2521, 0.3422]], "relaxed_in": "r²SCAN+rVV10", "starting_structure": "a measured one from the Crystallography Open Database"}, "values": {"mean_charges_e": {"N": -1.34, "H": 0.28, "Eu": 2.25, "C": 1.64, "O": -1.28}, "charges_of_unlike_sites_e": {"H1": 0.08, "H2": 0.18, "H3": 0.06, "H4": 0.5, "H5": 0.06, "H6": 0.52, "C1": 1.73, "C2": 1.31, "C3": 1.72, "C4": 1.72}, "mean_basin_volumes_Å3": {"N": 17.8, "H": 4.8, "Eu": 14.6, "C": 6.6, "O": 15.8}}, "ground_state": {"method": "r²SCAN+rVV10", "program": "our DFT code", "energy_above_hull_meV_per_atom": 131, "magnetic_order": "ferromagnetic", "kind_of_order_is_decided_in_this_method": false}, "notes_on_the_results": {"notes": ["The basins leave out 5% of the cell, where the density is under 0.001 electrons per bohr³.", "The remaining notes are on the crystal's structure and ground state.", "Its Eu has a moment of about 6 μB, which marks it as trivalent, or nearly so. The real trivalent ion has no moment in its ground state, since its orbital moment, which is left out here, cancels its spin. r²SCAN+rVV10 also puts its one empty majority-spin 4f level at or just above the Fermi level, which closes any real gap or makes it far too narrow.", "The magnetic order is undecided, since the lowest states are too close to rank with confidence."]}, "run_times": {"this_property": ["Our DFT code, r²SCAN+rVV10 single point with Bader charges (50 atoms, 72 k-points, spin-polarised): 1.7 min on 16 vCPUs (AMD EPYC)."]}}